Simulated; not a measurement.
{"fragment": "Ti(HCl)(NH)", "formula": "TiH2NCl", "face": "TiN(100)", "about": "Part of a network of reactions for the thermal atomic layer deposition of TiN on itself. The slab was cut from the crystal at rev-vdW-DF2's lattice (a = 4.230 Å), and is 6.4 Å thick, with its lowest 50% of atoms held and N and Ti outermost. In rev-vdW-DF2 it had the lowest surface energy of 6 endings with the film's own formula, of 6 low-index faces that aren't polar, each in its smallest cell. In rev-vdW-DF2's tests of this slab with Cl, CO and an adatom, a finer k-mesh than the energies' moved an energy of adsorption by up to 0.03 eV (1.4%), a wider cell (where the site was the same) by 0.010 eV (0.5%), and more held layers by 0.12 eV (6.2%), where the percentages are of those energies' mean size. Its low work function can bring the program's warning of density in the vacuum, but 7.5 Å more vacuum moved the energies of NH₃, NH₂ and Br by under 0.001 eV (0.1% of their binding). Vibrations are taken on a rigid slab, so by the reduced mass the stretch of a bond to one of its N, other than H's, can be a quarter or more too low.", "method": "Plane-wave PAW DFT. rev-vdW-DF2 made the structures and vibrations, from starts that learned potentials proposed, and r²SCAN+rVV10, optB88-vdW and RPBE are single points on those structures. optB88-vdW is close kin to rev-vdW-DF2, so their agreement shows little, and RPBE has no dispersion, so it binds large fragments too weakly. A star marks what is adsorbed. Each fragment is alone in its cell on a clean face, where a film that grows is crowded and rough. Energies are electronic, with no zero-point energy unless they say so. The slab is Ti48N48, with its lowest 48 atoms held, in a cell of 1.07 nm² by 25 Å, with a dipole correction. Its k-mesh is 2×2 shifted for structures and 3×3 for energies, which are extrapolated from a Gaussian smearing of 0.2 eV. Each energy had a search for lower electronic states. rev-vdW-DF2's also tested for a magnet, and the other methods have spin only where it found one. Free molecules and solids were relaxed in rev-vdW-DF2 too, in cells and meshes of their own, and each method has one cutoff for them and the slab. Atoms count as bonded within 1.22 times the sum of their covalent radii plus 0.1 Å, and hollows of different stacking aren't told apart. Wavenumbers are with the slab held still, so by the reduced mass the stretch of a bond to one of its atoms is too low, by up to about half where that atom is much the lighter.", "search": "The learned potential PET-MAD relaxed 112 starts, which were made by docking it at random sites. It then tried 64 changes to the lowest. Another learned potential relaxed 144 more starts. DFT relaxed 2 of the proposed structures.", "known_errors": ["Against 9 binding energies of H, O and small molecules on Ru, Rh and Ir, derived from measurements, the mean absolute error was 0.33 eV (29% of the mean size) in rev-vdW-DF2, 0.49 (43%) in r²SCAN+rVV10, 0.33 (29%) in optB88-vdW and 0.29 (25%) in RPBE. In rev-vdW-DF2, all of them were too strong. RPBE's error is mostly that of NH₃ and two alkanes, which it binds too weakly or not at all. In rev-vdW-DF2, 7 differences between them of over 0.2 eV (0.61 on average) were 25% off, and 100% had the right sign. So rev-vdW-DF2 missed our pass mark (0.2 eV and 25%, with differences under 50% off and 85% right in sign). Trends between faces are barely tested. No measured case had a halogen, a precursor or a large ligand, or was on Mo or a compound.", "In all 26 whole reactions that were checked against tabulated enthalpies (of metal halides, carbonyls and RuO₄), all four methods put the way from the gaseous precursor to the film too far uphill, by a mean 1.6 to 1.9 eV a molecule (47% to 57% of the mean size). Their spread doesn't show this error, and how it's shared among the steps is unknown.", "A random 75 early fragments were searched again, about three times as hard and from another seed. In rev-vdW-DF2 that found a state over 0.1 eV lower (3% of a mean formation energy) in 6 of them, by at most 0.8 eV. The larger ones among them had had about 50 to 65 starts on PET-MAD, where later ones have 112."], "first_starts_that_became_something_else_on_PET-MAD": {"Ti(NH)Cl* + H*": 73, "Ti(NH2)Cl*": 12, "TiH(NH)Cl*": 6}, "formation_energy_eV": {"reaction": "Ti(solid) + HCl(g) + NH3(g) → Ti(HCl)(NH)* + H2(g)", "rev-vdW-DF2": 0.15, "r²SCAN+rVV10": 0.14, "optB88-vdW": -0.05, "RPBE": 1.03, "range": "1.08 eV, 315% of their mean size (0.20 eV without RPBE)", "signs": "differ"}, "in_rev-vdW-DF2": {"bonded": "Ti to 1 N and 4 Ti; N to 1 Ti", "bonds_to_the_slab_Å": {"Ti1–N(s)": [1.92], "Ti1–Ti(s)": [2.83, 2.97, 3.02, 3.05], "N4–Ti(s)": [2.04]}, "own_bonds_Å": {"Ti1–Cl2": 2.48, "Cl2–H3": 1.39, "Ti1–N4": 1.83, "N4–H5": 1.02}, "bader_charge_e": -0.04, "bader_charges_e": {"Ti1": 1.23, "Cl2": -0.43, "H3": 0.16, "N4": -1.35, "H5": 0.36}, "work_function_eV": {"clean": 3.17, "with_it": 3.02}, "d_band_centre_of_the_bonded_atoms_when_clean_eV": 0.79, "largest_move_of_a_slab_atom_Å": 0.23, "wavenumbers_cm-1": "30 47 78 118 155 194 204 291 310 340 451 492 714 1681 3447", "structure_Å": "Ti1 0.00 0.00 1.94; Cl2 0.43 -2.07 3.24; H3 0.27 -1.79 4.59; N4 -0.32 1.79 2.09; H5 -0.47 2.56 2.75; Ti(s) -0.38 2.09 0.07; Ti(s) 2.20 0.38 -0.09; Ti(s) -2.12 -0.48 -0.09; Ti(s) 0.48 -2.20 -0.12; N(s) 0.04 -0.06 0.02"}, "run_times": ["a search for a fragment's poses with the learned potential PET-MAD (101 atoms): 847 s on 16 vCPUs (Intel Xeon).", "relaxations with a learned potential, and not DFT (101 atoms): 32 s on one shared H100.", "rev-vdW-DF2 relaxation of a slab, 3 runs (96 to 101 atoms): 72 to 405 s each on 16 vCPUs (AMD EPYC, Intel Xeon).", "rev-vdW-DF2 single point on a slab, with a search for lower electronic states, 3 runs (96 to 101 atoms): 53 to 568 s each on 16 vCPUs (AMD EPYC, Intel Xeon).", "r²SCAN+rVV10 single point on a slab, with a search for lower electronic states, 2 runs (96 to 101 atoms): 141 to 180 s each on 16 vCPUs (AMD EPYC).", "optB88-vdW single point on a slab, with a search for lower electronic states, 2 runs (96 to 101 atoms): 53 to 64 s each on 16 vCPUs (AMD EPYC).", "RPBE single point on a slab, with a search for lower electronic states, 2 runs (96 to 101 atoms): 80 to 125 s each on 16 vCPUs (Intel Xeon).", "rev-vdW-DF2 force constants of an adsorbate by finite differences in the DFT code (101 atoms): 921 s on 16 vCPUs (Intel Xeon)."]}